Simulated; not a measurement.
{"formula": "C8H12N12", "space_group": "P2_1/c", "property": "Bader charges", "method": {"name": "r²SCAN+rVV10, with Bader's analysis of the density", "program": "our DFT code", "known_error": "In our tests on over 100 crystals, our DFT code's and VASP's mean charges of an element differed by 0.01 e in the median, and by about 0.3 e at most, in perchlorates, where our DFT code's match a calculation with all the electrons."}, "notes": ["Sites are numbered by element in the order of the structure's list, and are given only where an element's atoms differ by 0.05 e or more.", "A Bader charge is not an oxidation state: in a salt it's usually smaller, and in an alloy it also counts how the atoms share the space.", "Our own script averages the atoms' charges, and gives any maximum of the density on a bond between two like atoms of a non-metal or metalloid to those atoms.", "The remaining notes are on the crystal's structure and ground state.", "In a crystal of molecules, the gap in r²SCAN+rVV10 was typically 35 to 45% narrower than by G₀W₀ in our tests."], "values": {"mean_charges_e": {"C": 0.53, "H": 0.07, "N": -0.43}, "charges_of_unlike_sites_e": {"C1": 1.51, "C2": 0.71, "C3": -0.06, "C4": -0.03, "N1": -0.48, "N2": -0.5, "N3": -0.07, "N4": -0.77, "N5": -0.64, "N6": -0.1}, "mean_basin_volumes_Å3": {"C": 8.5, "H": 6.3, "N": 13.1}}, "structure": {"cell": {"a": 8.57, "b": 7.904, "c": 9.912, "beta": 115.56}, "sites": [["C", "4e", 0.0546, 0.1762, 0.428], ["C", "4e", 0.3, 0.6172, 0.7449], ["C", "4e", 0.3235, 0.7312, 0.8718], ["C", "4e", 0.4514, 0.5282, 0.7438], ["H", "4e", 0.2402, 0.6903, 0.9237], ["H", "4e", 0.2849, 0.6396, 0.3322], ["H", "4e", 0.4127, 0.0544, 0.1468], ["H", "4e", 0.4576, 0.7316, 0.955], ["H", "4e", 0.4535, 0.1201, 0.7573], ["H", "4e", 0.5163, 0.0438, 0.3474], ["N", "4e", 0.0137, 0.6725, 0.6335], ["N", "4e", 0.0352, 0.5716, 0.0208], ["N", "4e", 0.0944, 0.0964, 0.8231], ["N", "4e", 0.1546, 0.5883, 0.6314], ["N", "4e", 0.2061, 0.1596, 0.4217], ["N", "4e", 0.226, 0.2001, 0.8568]], "relaxed_in": "r²SCAN+rVV10", "starting_structure": "a measured one from the Crystallography Open Database"}, "ground_state": {"method": "r²SCAN+rVV10", "program": "our DFT code", "energy_above_hull_meV_per_atom": 395, "magnetic_order": "none"}, "notes_on_the_results": {"notes": ["The remaining notes are on the crystal's structure and ground state.", "Its volume ends 5% smaller than in the measured structure from which it began. The calculation leaves out thermal and zero-point expansion."]}, "run_times": {"this_property": ["Our DFT code, r²SCAN+rVV10 single point with Bader charges (64 atoms, 72 k-points): 25 s on 16 vCPUs (AMD EPYC)."]}}